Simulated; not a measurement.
{"formula": "Cs2AgPdO4", "space_group": "Amm2", "property": "effective masses", "method": {"name": "r²SCAN without spin–orbit coupling or phonons, as the bare bands' conductivity masses, averaged over each edge's carriers at 300 K", "program": "The DFT code and BoltzTraP2 26.3.1"}, "notes": ["A carrier's mass is the harmonic mean over directions.", "The distance to the next band is the least at one k-point, among the states within 0.1 eV of the edge.", "A density-of-states mass is that of one band with both spins which would hold as many carriers.", "The moments are held in their order, which a real crystal may have lost at 300 K. Another order, even of nearly the same energy, can halve or double a heavy mass.", "The remaining notes are on the crystal's structure and ground state.", "r²SCAN can choose the wrong magnetic order, or give one to a crystal that really has none."], "caution": "Some of these results are doubtful; see the notes after them.", "values": {"electron_mass_mₑ": 12, "electron_masses_by_direction_mₑ": {"along a": 5.5, "along b": 18, "along c": 43}, "electron_density_of_states_mass_mₑ": 9.1, "effective_density_of_conduction_states_at_300_K_per_cm3": 6.9e+20, "distance_to_the_next_conduction_band_of_its_spin_eV": 0.01, "distance_to_the_conduction_bottom_of_the_other_spin_eV": 0.7, "hole_mass_mₑ": 4.3, "hole_masses_by_direction_mₑ": {"along a": 1.7, "along b": 18, "along c": 20}, "hole_density_of_states_mass_mₑ": 3.5, "effective_density_of_valence_states_at_300_K_per_cm3": 1.6e+20, "distance_to_the_next_valence_band_of_its_spin_eV": 0.01, "distance_to_the_valence_top_of_the_other_spin_eV": 0.13}, "structure": {"cell": {"a": 5.941, "b": 5.15, "c": 12.626}, "sites": [["Cs", "2a", 0, 0, 0], ["Cs", "2b", 0.5, 0, 0.3851], ["Ag", "2a", 0, 0, 0.6948], ["Pd", "2b", 0.5, 0, 0.6903], ["O", "4c", 0.2465, 0, 0.5881], ["O", "4c", 0.2556, 0, 0.7971]], "relaxed_in": "r²SCAN", "starting_structure": "a calculated one from the Open Quantum Materials Database"}, "ground_state": {"method": "r²SCAN", "program": "dft", "energy_above_hull_meV_per_atom": 42, "magnetic_order": "ferromagnetic", "kind_of_order_is_decided_in_this_method": false}, "notes_on_the_results": {"notes": ["The gap of these bands, 0.29 eV, is well under HSE06's, 1.55, but HSE06 can overstate the gaps of such compounds, so either may be the nearer.", "The real crystal may be a metal, without these band edges.", "The magnetic cell is twice as large as the crystal's primitive cell. That folds the bands, so the next band can be the same one, brought from another wavevector.", "The remaining notes are on the crystal's structure and ground state.", "The magnetic order is undecided, since the lowest states are too close to rank with confidence.", "The gap depends on the order: in r²SCAN and on the same k-points, another state, with opposed spins and no net moment, has a gap that is 0.09 eV wider.", "A distortion to a lower symmetry shifts atoms by up to 0.07 Å, which is averaged out in the structure that is given.", "Without a U, the gap in r²SCAN of a compound with moments on an open d shell can be several times too narrow."], "on_the_method": {"known_error": "We have no test on magnets or on bands as narrow as its electrons' and holes', whose masses depend strongly on the functional, and whose real carriers often hop as small polarons."}}, "run_times": {"this_property": ["r²SCAN single point with band energies, 6 runs (16 atoms, 120 k-points, spin-polarised): from 28 s (bands at 1 k-point) to 3.9 min (bands at 320 k-points) on 16 vCPUs (Intel Xeon), summing to 11 min.", "BoltzTraP2, band interpolation and Boltzmann transport (16 atoms, 8 bands, 268 irreducible k-points): 6 s on 4 vCPUs (AMD EPYC).", "Together these used 2.9 vCPU-hours."]}}